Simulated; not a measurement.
{"formula": "CaZn2Si2O7·H2O", "space_group": "Aea2", "property": "electric field gradients and quadrupole couplings", "method": {"name": "r²SCAN", "program": "dft", "known_error": "In our tests on 74 crystals, 83 quadrupole couplings of various elements lay typically 10% from the measured ones, and within 25% four times in five, though small ones can be far off."}, "notes": ["The gradients are for atoms at rest. Vzz is the tensor's principal value of largest size. A coupling is the size of eQVzz/h, for the isotope's tabulated quadrupole moment Q (Stone, IAEA, INDC(NDS)-0833, 2021). A site's number counts its element's sites in the structure's order.", "Our tests had no ²H. Where water or a CH₃, NH₃ or NH₄ group turns, a measured coupling is an average, and can be far smaller.", "The remaining notes are on the crystal's structure and ground state.", "The gap in r²SCAN is typically 20 to 30% too narrow, by our tests."], "caution": "Some of these results are doubtful; see the notes after them.", "structure": {"cell": {"a": 12.492, "b": 6.292, "c": 8.537}, "sites": [["Ca", "4a", 0, 0, 0], ["Zn", "8b", 0.2472, 0.2421, 0.3824], ["H", "8b", 0.0469, 0.421, 0.8392], ["Si", "8b", 0.1183, 0.0038, 0.6227], ["O", "4a", 0, 0, 0.2684], ["O", "4a", 0, 0, 0.7133], ["O", "8b", 0.122, 0.3014, 0.0042], ["O", "8b", 0.128, 0.2243, 0.5272], ["O", "8b", 0.2069, 0.4936, 0.2628]], "relaxed_in": "r²SCAN", "starting_structure": "a measured one from the Crystallography Open Database"}, "values": {"sites": {"Ca": {"Vzz_1e21_V_per_m2": 1.81, "asymmetry": 0.84, "isotope": "43Ca", "quadrupole_coupling_size_MHz": 1.78, "highest_NQR_line_MHz": 0.353}, "Zn": {"Vzz_1e21_V_per_m2": -3.11, "asymmetry": 0.74, "Vzz_axis": "at 30° to its shortest bond (to O)", "isotope": "67Zn", "quadrupole_coupling_size_MHz": 9.18, "highest_NQR_line_MHz": 2.53}, "H": {"Vzz_1e21_V_per_m2": 3.53, "asymmetry": 0.14, "isotope": "2H", "quadrupole_coupling_size_MHz": 0.244, "highest_NQR_line_MHz": 0.192}, "Si": {"Vzz_1e21_V_per_m2": 2.5, "asymmetry": 0.17}, "O1": {"Vzz_1e21_V_per_m2": -14.2, "asymmetry": 0.77, "isotope": "17O", "quadrupole_coupling_size_MHz": 8.78, "highest_NQR_line_MHz": 2.41}, "O2": {"Vzz_1e21_V_per_m2": 6.95, "asymmetry": 0.8, "isotope": "17O", "quadrupole_coupling_size_MHz": 4.3, "highest_NQR_line_MHz": 1.18}, "O3": {"Vzz_1e21_V_per_m2": 4.89, "asymmetry": 0.73, "isotope": "17O", "quadrupole_coupling_size_MHz": 3.03, "highest_NQR_line_MHz": 0.839}, "O4": {"Vzz_1e21_V_per_m2": -5.62, "asymmetry": 0.74, "isotope": "17O", "quadrupole_coupling_size_MHz": 3.48, "highest_NQR_line_MHz": 0.96}, "O5": {"Vzz_1e21_V_per_m2": -6.84, "asymmetry": 0.62, "isotope": "17O", "quadrupole_coupling_size_MHz": 4.23, "highest_NQR_line_MHz": 1.19}}}, "ground_state": {"method": "r²SCAN", "program": "dft", "energy_above_hull_meV_per_atom": 2, "magnetic_order": "none"}, "notes_on_the_results": {"notes": ["Where the asymmetry is near 1, Vzz's sign and axis say little."]}, "run_times": {"this_property": ["r²SCAN single point with electric field gradients (30 atoms, 147 k-points): 14 s on 16 vCPUs (AMD EPYC)."]}}